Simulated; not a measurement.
{"formula": "MnAl3", "space_group": "P4_2/mnm", "property": "electric field gradients and quadrupole couplings", "method": {"name": "r²SCAN", "program": "dft", "known_error": "In our tests on 74 crystals, none a known magnet or with a U, 83 quadrupole couplings lay typically 10% from the measured ones, but small ones can be far off, and in four salts with nearly degenerate d orbitals Fe's Mössbauer splittings were mostly 1.6 to 3 times too large."}, "notes": ["The gradients are for atoms at rest. Vzz is the tensor's principal value of largest size. A coupling is the size of eQVzz/h, for the isotope's tabulated quadrupole moment Q (Stone, IAEA, INDC(NDS)-0833, 2021). A site's number counts its element's sites in the structure's order.", "The gradients are those of the magnetic state, whose order, uneven filling of the orbitals or slight distortion can give a site a gradient or an asymmetry that the structure's symmetry forbids. Where it makes a site's atoms differ, the largest is given. An NQR line leaves out the hyperfine field of that order, which would split it.", "The remaining notes are on the crystal's structure and ground state.", "r²SCAN can give a metal moments that are too large, or that the real one lacks, and can choose the wrong order."], "caution": "Some of these results are doubtful; see the notes after them.", "values": {"sites": {"Mn": {"Vzz_1e21_V_per_m2": 2.59, "asymmetry": 0.85, "isotope": "55Mn", "quadrupole_coupling_size_MHz": 20.7, "highest_NQR_line_MHz": 5.61}, "Al1": {"Vzz_1e21_V_per_m2": -6.55, "asymmetry": 0.06, "Vzz_axis": "at right angles to c (towards a neighbouring Mn)", "isotope": "27Al", "quadrupole_coupling_size_MHz": 23.2, "highest_NQR_line_MHz": 6.96}, "Al2": {"Vzz_1e21_V_per_m2": -5.34, "asymmetry": 0.69, "Vzz_axis": "towards a neighbouring Mn", "isotope": "27Al", "quadrupole_coupling_size_MHz": 18.9, "highest_NQR_line_MHz": 5.28}}}, "structure": {"cell": {"a": 6.334, "c": 6.48}, "sites": [["Mn", "4f", 0.1405, 0.1405, 0], ["Al", "4c", 0, 0.5, 0], ["Al", "8j", 0.3372, 0.3372, 0.2575]], "relaxed_in": "r²SCAN", "starting_structure": "a calculated one from the Alexandria database"}, "ground_state": {"method": "r²SCAN", "program": "dft", "energy_above_hull_meV_per_atom": 90, "magnetic_order": "antiferromagnetic"}, "notes_on_the_results": {"notes": ["By Löwdin's projections, Al1's p orbital along the axis of Vzz holds 0.89 electrons, and the two across it 0.57 each on average; Al2's p orbital along the axis of Vzz holds 0.90 electrons, and the two across it 0.63 each on average. These counts move charge from anions to cations, so they compare only between sites with like neighbours, and to about 0.03 electron. In our tests such counts followed large changes of a gradient, but not always those of about 10%.", "At Mn, a coarser mesh of k-points may change the gradient by up to a quarter, or by 0.04 × 10²¹ V/m² where it is small.", "Where the asymmetry is near 1, Vzz's sign and axis say little.", "The remaining notes are on the crystal's structure and ground state.", "Another structure of this formula, one built by analogy with a form of CrAl₃, in space group I4/mmm, lies 85 meV per atom below the crystal."]}, "run_times": {"this_property": ["r²SCAN single point with electric field gradients, 2 runs (16 atoms, spin-polarised): 30 s (320 k-points) and 56 s (686 k-points) on 16 vCPUs (AMD EPYC).", "r²SCAN single point (16 atoms, 320 k-points, spin-polarised): 35 s on 16 vCPUs (AMD EPYC).", "Together these used 32 vCPU-minutes."]}}